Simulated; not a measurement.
{"material": "amorphous SiO₂/largely crystalline HfO₂ with an oxide layer of 75% V and 25% Tc", "family": "dipole layers between amorphous silica and largely crystalline hafnia", "design": {"dopant": "Tc", "codopant": "V", "share": 75}, "added_cations_1e14_per_cm2": {"Tc": 1.81, "V": 5.44}, "method": "Learned potentials made this structure. NEP89 quenched the two films, and PET-MAD relaxed them, and then, with every mass set to 25 u, melted the middle of the stack at 5000 K, held it at 3200 K for 4.5 ps, cooled it to 1400 K in 9 ps and then to 100 K, and relaxed it. r²SCAN at 500 eV (PAW, Γ point, dipole correction) then relaxed it for up to 12 steps, towards 0.12 eV/Å. Atoms tagged 0 stayed where the potentials put them, and those tagged 2 moved as one body. The undoped stacks' and crystalline oxides' values were calculated beforehand in the DFT code, with the same PAW files. A threshold shift is the vacuum step of a blank, which is the same stack with a layer of HfO₂, less this stack's. In trials with Tc alone, no chain of bonds joined the silica to the hafnia in 8 of 11 cells. The shift of such a cell is that of two separate faces with the oxide between them, and not of a bonded gate stack.", "check_against_measurements": "This method missed its check: for six elements, differences between mean shifts were 0.32 V off, where 0.25 was allowed and predicting no change gives 0.44. That supports a large change's direction, and not its size. The other quantities are unchecked. No measured shift was compared for Tc. No measured shift was compared for V.", "limits": "There is no silicon channel, gate metal or fixed charge, and the layer was put at the interface by hand. The potentials have no explicit long-range electrostatics. PET-MAD's energies favour large dipoles more than r²SCAN's do, so it probably exaggerates differences between layers. The slab's free faces can set its gap. The melt's height is fixed by an assumed volume for each oxide, which the added thickness mostly repeats.", "note": "This is one small glass. Its step scatters from glass to glass by 0.6 to 1.2 V, depending on the layer, so only the mean of many is a prediction. A state's shares are as the DFT code divides it among the atoms, and another division would give other shares.", "zero_of_the_shifts": "The blank only adds HfO₂ to HfO₂, which should shift nothing, yet its vacuum step lies 0.26 ± 0.05 V from that of the stack with no layer, for an unknown cause. So the zero of these shifts is unsure by about that much, and those from the blank were mostly more negative than the measured ones. This layer's mean shift is negative from the blank and positive from the stack with no layer, so the calculation doesn't show which way it moves a threshold.", "left_out_of_the_mean_because": "the gap was under 0.2 eV", "r2SCAN": {"vacuum_step_hafnia_less_silica_eV": 0.429, "slab_gap_eV": 0.056, "highest_filled_state_shares": {"O": 0.93, "Si": 0.0, "Hf": 0.05, "V": 0.0, "Tc": 0.02}, "lowest_empty_state_shares": {"O": 0.5, "Si": 0.02, "Hf": 0.01, "V": 0.01, "Tc": 0.46}, "threshold_shift_V": -0.883, "largest_force_left_eV_per_angstrom": 0.085, "dopants": {"Tc": {"effective_coordination_number": 4.17, "oxygen_bond_angstrom": 1.757, "share_of_its_oxygens_on_Si": 0.33, "share_of_its_oxygens_on_Hf": 0.22}, "V": {"effective_coordination_number": 3.83, "oxygen_bond_angstrom": 1.711, "share_of_its_oxygens_on_Si": 0.25, "share_of_its_oxygens_on_Hf": 0.62}}, "Si_O_Si_bridges": 42, "oxygens_on_one_Si": 12, "O_O_bonds": 0}, "structure_from_the_learned_potentials": {"cell_angstrom": [10.5, 10.5, 31.0], "elements": "O O Si Si Si O O O Si O O Si O O Si O Si O Si Si O O O O O Si O Si O O O O Si O Si Si O O Si O O O O Si O O O O O O Si O O Si O O O O O O Si O Si O Si Si O O O Si Si O O O O O O O Hf O O Hf O Hf O Hf Hf O Hf O Hf Hf O O Hf O O O Hf O O O O O O Hf O O Hf O O Hf O O Hf O Hf O Hf O Hf Hf Hf O Hf O Hf O O O Hf O O O O O O O O O Hf O O Hf V Tc O V O O V V O O O O O O O V O O O V O O O O O O O O O Tc", "tags": "111000111001100110111010000111100000001000100111101011110011111010111000221111211121221112211211222122211221112111112111122122111212121122111112111111111111111111111111111111", "positions_angstrom": [[4.142, 9.206, 10.512], [9.716, 0.771, 10.663], [0.88, 6.549, 11.046], [5.177, 0.056, 7.029], [10.236, 8.836, 7.415], [8.065, 0.122, 8.728], [3.177, 3.465, 12.35], [1.85, 10.408, 10.692], [6.555, 1.119, 12.572], [1.141, 4.42, 7.808], [4.697, 5.555, 5.848], [1.678, 3.504, 11.72], [8.02, 1.831, 12.484], [2.021, 5.082, 5.444], [1.091, 3.98, 6.242], [1.878, 7.798, 11.395], [2.271, 0.283, 16.08], [6.965, 6.523, 6.992], [9.079, 10.028, 9.839], [4.827, 4.837, 9.658], [1.04, 6.378, 9.445], [5.476, 10.496, 8.592], [3.183, 9.471, 12.909], [4.266, 1.364, 6.63], [8.49, 2.088, 6.999], [3.159, 6.142, 5.974], [2.283, 10.496, 5.658], [4.974, 0.071, 10.117], [1.296, 5.094, 11.648], [1.679, 2.612, 10.327], [5.124, 6.198, 10.521], [9.384, 10.019, 6.619], [2.674, 8.983, 6.172], [4.204, 9.258, 6.749], [2.622, 1.268, 6.642], [8.585, 3.684, 6.655], [8.774, 4.814, 7.836], [2.877, 6.382, 7.561], [2.341, 1.22, 9.823], [6.706, 0.15, 6.422], [2.934, 7.616, 5.29], [1.292, 8.655, 7.004], [0.906, 6.823, 16.669], [8.154, 0.487, 7.15], [1.854, 2.555, 6.064], [8.354, 8.972, 10.835], [3.212, 4.746, 9.496], [6.564, 0.038, 13.766], [5.246, 3.604, 10.615], [9.471, 7.399, 7.222], [4.794, 3.539, 12.191], [7.084, 4.106, 6.064], [7.185, 6.867, 11.939], [6.757, 9.88, 15.217], [6.166, 0.38, 11.17], [4.712, 7.348, 13.012], [10.009, 3.853, 5.809], [5.543, 4.683, 8.212], [3.872, 6.939, 15.905], [8.088, 6.772, 9.414], [8.363, 7.345, 10.91], [5.434, 4.913, 12.804], [2.728, 9.189, 11.357], [2.164, 1.002, 8.202], [5.638, 6.361, 12.078], [2.068, 5.464, 8.624], [0.47, 2.762, 12.532], [3.921, 1.306, 10.164], [5.461, 2.261, 12.894], [8.352, 6.4, 7.854], [6.032, 5.204, 6.738], [10.206, 9.215, 8.995], [9.362, 3.324, 24.065], [1.857, 10.184, 23.446], [0.822, 8.557, 21.574], [9.479, 1.013, 17.593], [10.022, 5.392, 14.3], [2.125, 7.37, 14.072], [3.299, 8.585, 23.895], [2.61, 0.828, 17.584], [9.859, 0.318, 20.065], [8.057, 9.942, 20.511], [9.941, 8.668, 25.71], [5.889, 3.704, 22.854], [1.887, 1.59, 25.371], [3.068, 1.548, 23.708], [6.072, 7.045, 16.753], [4.872, 5.702, 22.838], [2.638, 2.862, 17.018], [4.116, 3.366, 23.861], [8.674, 1.405, 23.861], [9.733, 6.783, 18.042], [9.382, 3.213, 19.86], [6.798, 4.741, 24.606], [5.921, 0.09, 22.821], [4.621, 1.387, 21.85], [9.753, 7.018, 23.824], [7.2, 7.731, 25.636], [5.924, 6.605, 24.685], [2.261, 10.195, 20.236], [9.868, 10.16, 23.57], [1.492, 3.54, 23.572], [1.968, 8.636, 25.525], [6.659, 2.085, 23.658], [7.696, 0.774, 21.837], [0.614, 6.911, 25.285], [1.711, 6.8, 23.586], [4.915, 0.576, 19.099], [2.343, 8.177, 20.211], [2.461, 4.498, 21.327], [1.88, 5.015, 25.594], [3.385, 1.353, 20.203], [1.167, 2.116, 20.002], [10.152, 1.797, 22.342], [7.438, 4.683, 20.128], [9.863, 8.859, 17.869], [8.707, 5.228, 23.826], [6.533, 6.378, 20.368], [0.691, 3.41, 21.676], [1.627, 4.231, 15.654], [10.076, 6.977, 21.353], [3.011, 5.161, 23.886], [0.499, 3.373, 25.266], [2.161, 1.683, 21.952], [8.37, 8.528, 24.231], [9.883, 1.408, 25.553], [0.682, 0.13, 21.69], [7.04, 3.618, 18.325], [5.978, 0.27, 16.361], [7.367, 10.321, 24.229], [3.825, 4.794, 19.909], [9.904, 5.199, 25.606], [7.702, 4.314, 22.082], [5.384, 8.376, 23.448], [7.388, 6.884, 23.205], [3.46, 8.384, 21.924], [3.929, 6.751, 24.946], [4.295, 0.009, 24.133], [3.878, 6.776, 20.215], [6.115, 9.312, 21.155], [5.39, 7.42, 21.571], [8.723, 8.419, 21.552], [10.167, 5.109, 22.151], [0.675, 10.258, 25.159], [9.691, 10.094, 16.751], [3.538, 8.171, 14.266], [3.395, 2.984, 19.017], [10.276, 2.084, 18.994], [0.738, 10.169, 15.961], [9.681, 2.879, 15.173], [2.532, 6.723, 17.148], [9.752, 1.447, 12.304], [8.346, 9.823, 15.627], [2.707, 8.052, 18.142], [2.681, 5.259, 18.035], [2.411, 1.697, 15.334], [9.837, 6.87, 11.418], [6.092, 8.401, 15.224], [5.46, 3.927, 20.765], [5.823, 10.166, 18.025], [0.616, 2.903, 17.724], [7.403, 10.137, 18.595], [9.003, 6.006, 19.772], [5.904, 4.204, 17.178], [7.88, 7.155, 17.41], [4.615, 3.23, 16.608], [0.728, 7.002, 19.64], [10.093, 0.265, 13.276], [6.537, 5.165, 15.938], [5.355, 8.549, 17.992], [3.213, 9.534, 15.514], [9.561, 4.989, 17.008], [5.235, 5.518, 18.079], [10.371, 4.358, 15.568]]}, "structure_after_r2SCAN": {"cell_angstrom": [10.5, 10.5, 31.0], "elements": "O O Si Si Si O O O Si O O Si O O Si O Si O Si Si O O O O O Si O Si O O O O Si O Si Si O O Si O O O O Si O O O O O O Si O O Si O O O O O O Si O Si O Si Si O O O Si Si O O O O O O O Hf O O Hf O Hf O Hf Hf O Hf O Hf Hf O O Hf O O O Hf O O O O O O Hf O O Hf O O Hf O O Hf O Hf O Hf O Hf Hf Hf O Hf O Hf O O O Hf O O O O O O O O O Hf O O Hf V Tc O V O O V V O O O O O O O V O O O V O O O O O O O O O Tc", "tags": "111000111001100110111010000111100000001000100111101011110011111010111000221111211121221112211211222122211221112111112111122122111212121122111112111111111111111111111111111111", "positions_angstrom": [[4.132, 9.216, 10.485], [9.717, 0.792, 10.643], [0.872, 6.547, 11.029], [5.177, 0.056, 7.029], [10.236, 8.836, 7.415], [8.065, 0.122, 8.728], [3.181, 3.458, 12.342], [1.834, 10.428, 10.674], [6.577, 1.116, 12.513], [1.141, 4.42, 7.808], [4.697, 5.555, 5.848], [1.685, 3.511, 11.707], [8.017, 1.877, 12.428], [2.021, 5.082, 5.444], [1.091, 3.98, 6.242], [1.872, 7.81, 11.34], [2.316, 0.128, 15.911], [6.965, 6.523, 6.992], [9.083, 10.035, 9.835], [4.823, 4.816, 9.645], [1.025, 6.371, 9.431], [5.476, 10.496, 8.592], [3.182, 9.441, 12.859], [4.266, 1.364, 6.63], [8.49, 2.088, 6.999], [3.159, 6.142, 5.974], [2.283, 10.496, 5.658], [4.968, 0.086, 10.102], [1.312, 5.105, 11.64], [1.686, 2.638, 10.302], [5.164, 6.182, 10.473], [9.384, 10.019, 6.619], [2.674, 8.983, 6.172], [4.204, 9.258, 6.749], [2.622, 1.268, 6.642], [8.585, 3.684, 6.655], [8.774, 4.814, 7.836], [2.877, 6.382, 7.561], [2.337, 1.241, 9.813], [6.706, 0.15, 6.422], [2.934, 7.616, 5.29], [1.292, 8.655, 7.004], [0.935, 6.597, 16.399], [8.154, 0.487, 7.15], [1.854, 2.555, 6.064], [8.369, 8.981, 10.839], [3.206, 4.753, 9.503], [6.642, -0.053, 13.602], [5.237, 3.581, 10.597], [9.471, 7.399, 7.222], [4.796, 3.51, 12.176], [7.084, 4.106, 6.064], [7.2, 6.867, 11.928], [6.841, 9.703, 15.009], [6.187, 0.407, 11.1], [4.666, 7.296, 12.895], [10.009, 3.853, 5.809], [5.543, 4.683, 8.212], [3.877, 6.815, 15.558], [8.094, 6.78, 9.41], [8.374, 7.356, 10.902], [5.453, 4.891, 12.766], [2.71, 9.201, 11.302], [2.164, 1.002, 8.202], [5.675, 6.317, 12.02], [2.068, 5.464, 8.624], [0.475, 2.762, 12.501], [3.913, 1.312, 10.164], [5.458, 2.224, 12.871], [8.352, 6.4, 7.854], [6.032, 5.204, 6.738], [10.206, 9.215, 8.995], [9.465, 3.137, 23.762], [1.959, 9.998, 23.143], [0.942, 8.365, 21.294], [9.577, 0.786, 17.288], [9.944, 5.17, 14.184], [2.041, 7.413, 13.931], [3.402, 8.398, 23.592], [2.659, 0.681, 17.39], [9.972, 0.185, 19.754], [8.161, 9.77, 20.227], [10.044, 8.481, 25.407], [6.0, 3.515, 22.593], [1.99, 1.403, 25.068], [3.171, 1.361, 23.405], [6.212, 6.874, 16.502], [4.974, 5.526, 22.526], [2.693, 2.72, 16.761], [4.219, 3.18, 23.558], [8.776, 1.218, 23.557], [9.815, 6.58, 17.848], [9.38, 2.999, 19.477], [6.9, 4.554, 24.302], [6.017, -0.098, 22.526], [4.687, 1.181, 21.558], [9.856, 6.831, 23.521], [7.302, 7.544, 25.333], [6.027, 6.418, 24.382], [2.335, 10.028, 19.935], [9.97, 9.973, 23.267], [1.595, 3.353, 23.268], [2.071, 8.449, 25.222], [6.754, 1.884, 23.363], [7.8, 0.597, 21.537], [0.716, 6.724, 24.982], [1.813, 6.613, 23.283], [4.988, 0.378, 18.861], [2.432, 8.02, 19.934], [2.605, 4.293, 21.04], [1.982, 4.828, 25.291], [3.444, 1.199, 19.918], [1.266, 2.05, 19.681], [10.245, 1.622, 22.024], [7.523, 4.444, 19.848], [9.943, 8.662, 17.68], [8.81, 5.041, 23.523], [6.545, 6.119, 20.014], [0.808, 3.238, 21.411], [1.632, 4.044, 15.387], [10.179, 6.804, 21.117], [3.113, 4.974, 23.583], [0.602, 3.186, 24.962], [2.225, 1.492, 21.648], [8.472, 8.341, 23.928], [9.986, 1.221, 25.25], [0.767, -0.066, 21.433], [7.022, 3.458, 18.007], [6.053, 0.085, 16.145], [7.469, 10.134, 23.926], [3.973, 4.619, 19.648], [10.006, 5.012, 25.303], [7.804, 4.121, 21.788], [5.486, 8.189, 23.145], [7.486, 6.699, 22.882], [3.582, 8.224, 21.612], [4.032, 6.564, 24.643], [4.398, -0.178, 23.83], [3.949, 6.604, 19.899], [6.247, 9.112, 20.847], [5.485, 7.235, 21.27], [8.855, 8.278, 21.281], [10.274, 4.919, 21.862], [0.778, 10.071, 24.856], [9.779, 9.852, 16.506], [3.532, 8.078, 14.149], [3.531, 2.834, 18.702], [10.358, 1.882, 18.716], [0.865, 9.887, 15.737], [9.652, 2.641, 15.008], [2.546, 6.508, 16.878], [9.74, 1.465, 12.284], [8.427, 9.576, 15.394], [2.737, 7.862, 17.815], [2.712, 5.056, 17.752], [2.471, 1.486, 15.086], [9.839, 6.872, 11.416], [6.161, 8.232, 14.961], [5.571, 3.694, 20.491], [5.901, 9.967, 17.798], [0.667, 2.693, 17.381], [7.498, 9.93, 18.308], [9.052, 5.847, 19.562], [5.933, 4.04, 16.825], [7.981, 6.988, 17.167], [4.641, 3.097, 16.211], [0.824, 6.793, 19.374], [10.06, 0.254, 13.224], [6.628, 5.023, 15.623], [5.405, 8.353, 17.704], [3.384, 9.411, 15.382], [9.602, 4.756, 16.878], [5.244, 5.372, 17.695], [10.361, 4.112, 15.411]]}, "run_times": ["melt and quench of 2 cells with the learned potential PET-MAD, 64 runs (174 atoms): 2,580 to 5,944 s each on 4 vCPUs (AMD EPYC, Intel Xeon).", "r²SCAN relaxation, 127 runs (174 atoms): 127 to 1,290 s each on 16 vCPUs (AMD EPYC, Intel Xeon).", "HSE06 single point, 4 runs (174 atoms): 1,443 to 2,003 s each on 16 vCPUs (Intel Xeon)."]}